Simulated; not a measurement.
{"formula": "La2US5", "space_group": "Pnma", "property": "magnetic ground state among collinear orders", "method": {"name": "r²SCAN", "program": "dft", "known_error": "On compounds of Ce, Yb and the actinides in our tests, it told rightly whether a magnet has a net moment or is an antiferromagnet in 29 of 41, and gave moments to 30 of 43 that have no magnetic order."}, "notes": ["The moments are spins alone, and a site's is that within a sphere whose radius is about 0.4 of its atom's shortest bond.", "A label such as S4 counts that element's sites, in the structure's order.", "The values with spin–orbit coupling rest on a further run, with no atom moved and the spins started along c. All the others leave it out.", "A partly filled 5f shell has several states in r²SCAN, and a calculation can end in one that is up to 0.1 eV per atom above the lowest, with another gap and another ranking of the magnetic orders.", "The moments on uranium are the spins alone, without the orbital moment, which opposes the spin and is usually as large or larger. The real moments on uranium, and their order, may be quite different, or they may vanish.", "r²SCAN puts the filled 5f levels of uranium too high and the empty ones too low, so the real gap may be much wider than r²SCAN's.", "The ground state's band edges weren't searched for again with spin–orbit coupling, so its gap with that may be too wide. The ground state's two gaps alone don't show whether spin–orbit coupling has inverted the bands.", "With spin–orbit coupling a gap in r²SCAN is usually too narrow, unless the bands are inverted, so it needn't be nearer the real one than the gap without."], "caution": "Some of these results are doubtful; see the notes after them.", "structure": {"cell": {"a": 11.993, "b": 8.299, "c": 7.601}, "sites": [["La", "8d", 0.1753, 0.0015, 0.0288], ["U", "4c", 0.0094, 0.25, 0.5688], ["S", "4c", 0.0015, 0.25, 0.9533], ["S", "4c", 0.1876, 0.25, 0.3367], ["S", "4c", 0.2872, 0.25, 0.8099], ["S", "8d", 0.092, 0.5385, 0.6635]], "relaxed_in": "r²SCAN", "starting_structure": "a calculated one from the Materials Project"}, "values": {"magnetic_order": "ferromagnetic", "kind_of_order_is_decided_in_this_method": false, "net_moment_μB_per_formula_unit": 2.0, "magnetisation_T": 0.12, "site_moments_μB": {"U": 1.88, "S4": -0.04}, "with_spin_orbit": {"sizes_of_spin_moments_μB": {"U": 1.74}, "net_spin_moment_μB_per_formula_unit": 1.88}, "without_it_on_the_same_k_points": {"sizes_of_spin_moments_μB": {"U": 1.88}, "net_spin_moment_μB_per_formula_unit": 2.0}, "list_of_orders": [{"order": "spins opposed in none of the U–U pairs at 4.29 Å and all at 6.60 Å", "energy_meV_per_magnetic_atom": 0.0}, {"order": "parallel spins", "energy_meV_per_magnetic_atom": 0}, {"order": "spins opposed in none of the U–U pairs at 4.29 Å and half at 6.60 Å", "energy_meV_per_magnetic_atom": 0.3}, {"order": "spins opposed in half of the U–U pairs at 4.29 Å and none at 6.60 Å", "energy_meV_per_magnetic_atom": 5.3}, {"order": "spins opposed in all of the U–U pairs at 4.29 Å and none at 6.60 Å", "energy_meV_per_magnetic_atom": 9.0}]}, "ground_state": {"method": "r²SCAN", "program": "dft", "energy_above_hull_meV_per_atom": 0}, "notes_on_the_results": {"notes": ["By their coarse meshes of k-points, the list's energies can be several meV off.", "The magnetic order is undecided, since the lowest states are too close to rank with confidence. One of them has opposed spins and no net moment, and the values are for another.", "This is the lowest state found from ten collinear starts. The list's distances and energies, per U, are from rougher runs with fewer k-points, on the structure relaxed from parallel spins. With the full k-points, and relaxed only where that promised a gain, the best other state lies within 0.1 meV per U of it. The gap depends on the order: in r²SCAN and on the same k-points, another state, with opposed spins and no net moment, has a gap that is 0.11 eV wider. The list leaves out further states, from +5.3 up."]}}